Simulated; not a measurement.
{"formula": "SrCa6Mg", "space_group": "Amm2", "property": "plasma frequency and Fermi velocity", "method": {"name": "r²SCAN", "program": "The DFT code and BoltzTraP2 26.3.1", "known_error": "In our tests on 28 metals, its plasma frequencies missed the measured ones by 13% in the median and were mostly too high, most of all in the magnets Fe and FeSn, at 1.7 and 2.6 times the measured."}, "notes": ["BoltzTraP2 interpolated the bands from 1936 irreducible k-points. The sums over the Fermi surface are at 300 K, without spin–orbit coupling. The plasma frequency is Drude's, unscreened. All electrons are taken to have one mean free path λ, which isn't calculated. Correlations that make electrons heavier are left out.", "These are the figures of the magnetic order that is given, and can change much with that order."], "caution": "The crystal's structure or ground state is in some doubt; see the notes after the results.", "values": {"plasma_frequency_eV": 1.8, "rms_fermi_velocity_1e5_m_per_s": 3.14, "resistivity_times_mean_free_path_1e-16_ohm_m2": 50.9, "lowest_plasma_frequency_eV": 1.77, "highest_plasma_frequency_eV": 1.82, "resistivity_times_mean_free_path_along_best_axis_1e-16_ohm_m2": 49.6, "resistivity_times_mean_free_path_along_worst_axis_1e-16_ohm_m2": 52.7}, "structure": {"cell": {"a": 6.324, "b": 7.799, "c": 13.556}, "sites": [["Sr", "2a", 0, 0, 0], ["Ca", "2a", 0, 0, 0.493], ["Ca", "2b", 0.5, 0, 0.6571], ["Ca", "4d", 0, 0.2468, 0.2439], ["Ca", "4e", 0.5, 0.2449, 0.4067], ["Mg", "2b", 0.5, 0, 0.1641]], "relaxed_in": "r²SCAN", "starting_structure": "a calculated one from the Alexandria database"}, "ground_state": {"method": "r²SCAN", "program": "dft", "energy_above_hull_meV_per_atom": 47, "magnetic_order": "ferromagnetic", "kind_of_order_is_decided_in_this_method": false}, "notes_on_the_results": {"notes": ["The plasma frequency is 1.82 eV along c, 1.81 along a and 1.77 along b, with a root mean square of 1.80.", "The resistivity times λ is 49.6 × 10⁻¹⁶ Ω m² along a, 50.4 along c and 52.7 along b, with a harmonic mean of 50.9.", "The mean plasma frequency is 1.02 eV for the majority spin and 1.49 eV for the minority spin, which add in squares. In these sums the two spins have 0.18 and 0.35 states per eV and atom, with root-mean-square velocities of 3.03 and 3.20 × 10⁵ m/s. With one relaxation time, the current's spin polarisation is 36%, in favour of the minority spin.", "The remaining notes are on the crystal's structure and ground state.", "DFT often gives a metal weak moments that the real one lacks, so this one's may not be real."]}, "run_times": {"this_property": ["r²SCAN single point with band energies, 10 runs (8 atoms, 256 k-points, spin-polarised): from 39 s (bands at 52 k-points) to 2.1 min (bands at 968 k-points) on 16 vCPUs (AMD EPYC), summing to 14 min.", "BoltzTraP2, band interpolation and Boltzmann transport, 5 runs (8 atoms, 17 bands): from 4 s (52 irreducible k-points) to 28 s (1,936 irreducible k-points) on 4 vCPUs (AMD EPYC), summing to 49 s.", "Together these used 3.8 vCPU-hours."]}}